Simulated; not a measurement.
{"formula": "YScRuRh", "space_group": "P4mm", "property": "Bader charges", "method": {"name": "r²SCAN, with Bader's analysis of the density", "program": "our DFT code", "known_error": "In our tests on over 100 crystals, our DFT code's and VASP's mean charges of an element differed by 0.01 e in the median, and by about 0.3 e at most, in perchlorates, where our DFT code's match a calculation with all the electrons."}, "notes": ["A Bader charge is not an oxidation state: in a salt it's usually smaller, and in an alloy it also counts how the atoms share the space.", "Our own script averages the atoms' charges, and gives any maximum of the density on a bond between two like atoms of a non-metal or metalloid to those atoms.", "Electrons between the atoms, as in an electride, count as an atom's unless the density has a maximum there."], "structure": {"cell": {"a": 3.302, "c": 6.607}, "sites": [["Y", "1a", 0, 0, 0], ["Sc", "1a", 0, 0, 0.4915], ["Ru", "1b", 0.5, 0.5, 0.2635], ["Rh", "1b", 0.5, 0.5, 0.7309]], "relaxed_in": "r²SCAN", "starting_structure": "a calculated one from the Alexandria database"}, "values": {"mean_charges_e": {"Y": 1.52, "Sc": 1.54, "Ru": -1.57, "Rh": -1.49}, "mean_basin_volumes_Å3": {"Y": 14.1, "Sc": 10.3, "Ru": 23.8, "Rh": 23.8}}, "ground_state": {"method": "r²SCAN", "program": "our DFT code", "energy_above_hull_meV_per_atom": 29, "magnetic_order": "none"}, "run_times": {"this_property": ["Our DFT code, r²SCAN single point with Bader charges (4 atoms, 2,744 k-points): 29 s on 4 vCPUs (AMD EPYC)."]}}